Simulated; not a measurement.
{"reaction": "[Sn(H₃SiO₄)(OH)₃(H₂O)₂] ⇌ [Sn(H₃SiO₄)(OH)₄(H₂O)]⁻ + H⁺", "what": "Loss of a proton from Sn(IV) with 1 × silicate, at a net charge of 0", "ligand": {"name": "silicate", "as_a_neutral_molecule": "H₄SiO₄", "SMILES_without_its_movable_protons,_and_with_its_donors_numbered": "[O-:1][Si]([O-:2])([O-:3])[O-:4]"}, "about": "An equilibrium in water at 25 °C and infinite dilution, of the sort that decides what wet etches, cleans and polishes dissolve and keep in solution. A complex here has one central atom, and is given in its lowest form found, with whatever number of bound waters that has. Ions and ligands are crossed to fill series, so many of these species would really precipitate, polymerise or react further, or form too slowly to be seen, and none of that is considered.", "series": ["Loss of a proton from M(IV) with 1 × silicate, at a net charge of 0", "Loss of a proton from Sn(IV) with 1 × L, at a net charge of 0", "Loss of a proton from Sn(IV) with n × silicate, at a net charge of 0", "Loss of a proton from Sn(IV) with 1 × silicate, at a net charge of q"], "method": {"solvent": "There are two models of the water, both inside a continuum. The fuller one gives each solute 12 explicit outer waters, beyond any that are bound to its centre. The other has no outer waters. The continuum has no hydrogen bonds, and hydrates small or highly charged ions too weakly, so without outer waters a reaction that neutralises charge is often too favourable by many powers of ten.", "structures": "The learned potential OrbMol-v2, with a cheap continuum and corrections from DFT, searched the number of bound waters, the donors, the protons' places, the shape and the conformation. The lowest forms were then relaxed in B3LYP-D4 by PySCF, in C-PCM water with SMD's radii, with def2-SVP on H to F, def2-TZVP on heavier atoms (less the main groups' f functions), and diffuse functions on N, chalcogens and halogens. They were ranked by their free energy in ωB97M-V, the main method, less 8 kJ/mol for each bound water, which is our estimate of its gain from outer waters. The lowest was given outer waters, as were any close second and any likely form with one or two more bound waters, which may last only among outer ones. The lowest of those was then taken, by that method and the potential's vibrations, or by DFT's own where those were in doubt. It's used in every method. The model with no outer waters uses the form from which that cluster was begun, which needn't be its own lowest. Except under its clusters, a species is described below as it is with no outer waters.", "outer_waters": "The learned potential searched about 250 arrangements of the outer waters on that form, and B3LYP-D4 relaxed the whole of the likeliest cluster in which the solute keeps its protons and ligands. Its vibrations are from one-sided differences of DFT's forces, less the potential's estimate of their anharmonic error. A solute X has the chemical potential of X(H₂O)₁₂, less that of (H₂O)₁₂ at a twelfth of the liquid's concentration. One minimum so stands for the liquid's many arrangements. Bound waters may come off as it relaxes, which leaves more than 12 outer ones, and those further ones are subtracted at water's own chemical potential. The solute's conformation isn't searched again among the waters, so it may keep an inner hydrogen bond that they would really open. A free ligand, or an ion with only water's ligands, usually has the mean of two or three independent searches. Any CCSD(T) value with outer waters is ωB97M-V's, plus what CCSD(T) changes in the reaction without them, in which each proton is for this counted as H₃O⁺ less H₂O. There is none if a species has another form among the waters.", "free_energies": "All methods share the terms for nuclear motion: a rigid rotor with B3LYP-D4's unscaled harmonic vibrations, from differences of its forces, with Grimme's free-rotor entropy for modes under about 100 cm⁻¹. Small imaginary wavenumbers, which waters' nearly free turns often give, count as real. The terms include the spin's multiplicity and the symmetry number, which for a complex and its clusters is that of its donors on the nearest ideal polyhedron, halved if it's chiral and its ligand isn't. A linear complex has the whole molecule's, if that is larger. Other forms, conformers and orbital degeneracy aren't counted. Solutes are at 1 mol/L, and water is the pure liquid.", "energies": "Final energies are single points by PySCF, in the def2-TZVPD basis with density fitting, in SMD's continuum of water at 25 °C, with SMD18's radii for Br and I and at least 2 Å for each metal. Elements past Kr have def2's scalar-relativistic core potentials, and there is no other relativity, no spin–orbit coupling and no counterpoise correction. The second continuum is C-PCM, with 1.2 times the van der Waals radii (1.32 Å for H, and at least 2.4 Å for metals) and no surface tensions. The values in a vacuum are on the same structures. There most ions with two or more negative charges don't bind their last electrons, which only the basis holds in. CCSD(T) is a composite estimate of its basis limit in a vacuum, with ωB97M-V's solvation energy added: Hartree–Fock in quadruple zeta, MP2's correlation extrapolated from triple and quadruple zeta (both by PySCF), and Psi4's DLPNO-CCSD(T) less its local MP2 in triple zeta, with its normal cut-offs, but for a tight one on pairs and looser ones on triples. The bases are jun-cc-pV(n+d)Z for H, B to F and Al to Cl, cc-pwCVnZ for the d block, and aug-cc-pwCVnZ less its highest diffuse shell for the heavier p block, with core potentials from Cu on. The d block's outer cores and the heavier p block's d shells are correlated, and other cores are frozen. On 14 small reactions of ours, the local approximation was 0.014 eV (0.6% of their mean size) from canonical CCSD(T) on average, and at most 0.04 eV (3%), and bound every complex a little too weakly.", "water": "With outer waters, a water molecule's chemical potential is the step from (H₂O)₁₂ to (H₂O)₁₃, by the means of about 16 searches of each. Without them, it's that of one molecule in the continuum, at 55.34 mol/L.", "protons": "With outer waters, the proton's chemical potential is calculated, as the step from (H₂O)₁₂ to H⁺(H₂O)₁₂. Without them it isn't calculated: its hydration free energy is −1112.5 kJ/mol, which Tissandier and colleagues derived from measurements (as given by Kelly, Cramer and Truhlar, J. Phys. Chem. B 111, 408).", "properties": "Charges, spins and Wiberg's bond orders are of ωB97M-V's orbitals in SMD, in intrinsic atomic orbitals that are built on the free atoms' Hartree–Fock orbitals. The frontier levels are that calculation's too, where the lowest empty one is often a diffuse state, and the dipole is about the centre of mass.", "tests": "Of 464 species that were searched again with twice the starts, 13 came out over 14 kJ/mol lower with outer waters, which is 2.5 powers of ten in a constant, and 13 as much higher. The largest fall was 25 kJ/mol. Of 925 searches of outer waters on ions that had several, 1 ended over 25 kJ/mol above their middle one, or the lower of two. Such a stray is left out, but wouldn't be noticed in a complex with a ligand, which nearly always has only one. In 189 reactions with no outer waters, ωB97M-V/def2-QZVPPD was 2.9 kJ/mol from the main method on average (4.2% of their free energies' mean size). In 189 reactions with no outer waters, ωB97M-V by Psi4 was 0.9 kJ/mol from the main method on average (1.3% of their free energies' mean size).", "runs": "The runs below include those on rival forms, whose warnings needn't apply to the forms that are used."}, "results": [{"model": "with 12 outer waters", "equation": "[Sn(H₃SiO₄)(OH)₃(H₂O)₂] ⇌ [Sn(H₃SiO₄)(OH)₄(H₂O)]⁻ + H⁺", "known_error": "Against 183 pKa values of complexes and oxoacids that were measured, or follow from measured constants, ωB97M-V's values with 12 outer waters were 1.6 powers of ten off on average (26% of their mean size), with a mean error of −0.3. The other methods' average misses were: PBE0-D3(BJ) 2.2, r²SCAN-D4 2.6, CCSD(T) 2.1 (on 81). Between like-charged cases that differ only in the ion or the ligand, the 1548 changes were off by 55% of their measured mean size, and 90% of the 1221 of a power of ten or more had the right sign. Within one oxidation state, the 563 changes were off by 80% of their measured mean size, and 85% of the 362 of a power of ten or more had the right sign. The check of ωB97M-V, whose marks were 2 powers of ten, 50% and 85%, was missed. For the 50 with this case's charges, the mean error was −1.0, with a standard deviation of 2.2. For the 2 with this ion, the mean error was −1.9. For the 2 with this ligand, the mean error was +1.0.", "scatter": "Independent searches of one solute's outer waters scatter by about 6 kJ/mol, which here is a standard deviation of about 1.4 in the value.", "pKa": {"ωB97M-V": 4.9, "PBE0-D3(BJ)": 3.5, "r²SCAN-D4": 3.1, "CCSD(T)": 5.3}, "agreement": "The 4 methods agree in sign, and span 2.2, or 45% of ωB97M-V's value. They share the structures and the model of the water, whose errors aren't in that spread."}, {"model": "with no outer waters", "equation": "[Sn(H₃SiO₄)(OH)₃(H₂O)₂] ⇌ [Sn(H₃SiO₄)(OH)₄(H₂O)]⁻ + H⁺", "known_error": "Against 184 pKa values of complexes and oxoacids that were measured, or follow from measured constants, ωB97M-V's values with no outer waters were 3.7 powers of ten off on average (61% of their mean size), with a mean error of −1.6. The other methods' average misses were: PBE0-D3(BJ) 3.7, r²SCAN-D4 3.6, LC-ωPBE-D3(BJ) 3.8, CCSD(T) 4.3 (on 98). Between like-charged cases that differ only in the ion or the ligand, the 1583 changes were off by 91% of their measured mean size, and 87% of the 1256 of a power of ten or more had the right sign. Within one oxidation state, the 564 changes were off by 118% of their measured mean size, and 85% of the 363 of a power of ten or more had the right sign. The check of ωB97M-V, whose marks were 2 powers of ten, 50% and 85%, was missed. For the 51 with this case's charges, the mean error was −1.4, with a standard deviation of 3.9. For the 2 with this ion, the mean error was −1.9. For the 2 with this ligand, the mean error was +2.7.", "pKa": {"ωB97M-V": 2.2, "PBE0-D3(BJ)": 5.1, "r²SCAN-D4": 3.7, "LC-ωPBE-D3(BJ)": 5.0, "CCSD(T)": 4.3}, "agreement": "The 5 methods agree in sign, and span 2.9, or 132% of ωB97M-V's value. They share the structures and the model of the water, whose errors aren't in that spread.", "in_another_continuum": {"ωB97M-V in C-PCM": 2.4}}], "free_energy's_parts_kJ_per_mol": {"ωB97M-V energy in a vacuum": 1324.1, "ωB97M-V SMD solvation": -147.9, "the protons' cited hydration": -1112.5, "B3LYP-D4 nuclear motion, with spin and symmetry": -51.0, "total with no outer waters": 12.7, "ωB97M-V change to the model with outer waters": 15.3, "total with 12 outer waters": 27.9}, "species": [{"species": "[Sn(H₃SiO₄)(OH)₃(H₂O)₂]", "spin": "singlet", "coordination_number": 6, "shape": "distorted octahedral", "opposite_each_other": ["H₂O and OH", "H₂O and OH", "O of H₃SiO₄ and OH"], "bonds_to_the_centre": [{"donor": "O of H₃SiO₄", "B3LYP-D4_lengths_Å": [2.033], "ωB97M-V_bond_orders": [0.53]}, {"donor": "OH", "B3LYP-D4_lengths_Å": [2.017, 2.019, 2.046], "ωB97M-V_bond_orders": [0.62, 0.62, 0.56]}, {"donor": "H₂O", "B3LYP-D4_lengths_Å": [2.276, 2.277], "ωB97M-V_bond_orders": [0.27, 0.28]}], "ωB97M-V_charges_e": {"Sn": 1.97, "H₃SiO₄": -0.63, "H₂O, on average": 0.16, "OH, on average": -0.55}, "the_ligands'_movable_protons_are_on": {"O": 3}, "most_positive_proton": {"on": "O", "ωB97M-V_charge_e": 0.442, "B3LYP-D4_bond_length_Å": 0.973}, "ωB97M-V_levels_eV": {"highest filled": -10.896, "lowest empty": 0.203}, "ωB97M-V_dipole_D": 9.44, "ωB97M-V_SMD_solvation_energy_kJ_per_mol": -180.5, "CCSD_T1_diagnostic": 0.0132, "B3LYP-D4_zero_point_energy_kJ_per_mol": 360.6, "symmetry_number": 1, "searched": {"relaxations by the learned potential": 660, "constitutions ranked by DFT": 34, "forms that DFT began to relax": 15}, "other_forms": [{"form": "[Sn(H₃SiO₄)(OH)₃(H₂O)]", "spin": "singlet", "shape": "trigonal bipyramidal", "donors": {"O of H₃SiO₄": 1, "OH": 3, "H₂O": 1}, "the_ligands'_movable_protons_are_on": {"O": 3}, "free_energy_above_it_with_no_outer_waters_kJ_per_mol": {"ωB97M-V": 9.0, "PBE0-D3(BJ)": 5.5, "r²SCAN-D4": 14.6, "LC-ωPBE-D3(BJ)": 4.2}}], "B3LYP-D4_harmonic_wavenumbers_cm⁻¹": "41 88 94 103 124 137 145 156 171 176 177 188 194 195 221 229 233 249 279 288 310 325 354 386 393 416 485 504 518 545 560 645 676 713 770 804 840 848 856 865 893 911 932 984 1126 1570 1604 3332 3360 3725 3776 3781 3786 3788 3801 3803 3814", "B3LYP-D4_atoms_Å": "Sn 0.000 0.000 0.000; O 1.793 -0.005 0.959; Si 2.194 -0.811 2.297; O 1.079 -0.629 3.481; O 2.283 -2.396 1.799; O 3.601 -0.329 2.975; O 0.383 -2.240 -0.146; O -1.001 -0.276 1.764; O -0.026 2.017 -0.083; O 1.387 -0.100 -1.801; O -1.440 -0.477 -1.330; H 0.177 -0.527 3.081; H 2.382 -3.096 2.462; H 4.431 -0.507 2.508; H -0.408 -2.790 -0.016; H 1.050 -2.537 0.524; H -1.712 -0.930 1.682; H -0.748 2.335 -0.646; H 2.265 0.285 -1.634; H 1.048 0.334 -2.603; H -2.069 0.259 -1.409", "its_clusters_with_outer_waters": [{"hydrogen_bonds_given_to_the_outer_waters": 7, "hydrogen_bonds_taken_from_them": 6, "ωB97M-V_charge_on_them_e": 0.16, "B3LYP-D4_bonds_to_the_centre_Å": {"O of H₃SiO₄": [2.025], "OH": [2.035, 2.036, 2.058], "H₂O": [2.183, 2.242]}, "ωB97M-V_chemical_potential_less_that_with_no_outer_waters_kJ_per_mol": -20.2}], "the_first_cluster's_B3LYP-D4_atoms_Å": "Sn 0.000 0.000 0.000; O 1.898 -0.225 0.669; Si 2.461 -1.046 1.927; O 1.585 -0.716 3.290; O 2.269 -2.651 1.555; O 4.029 -0.683 2.194; O 0.023 -2.241 -0.066; O -0.641 -0.001 1.933; O 0.165 2.050 -0.088; O 1.006 -0.073 -1.936; O -1.728 -0.182 -1.059; H 0.659 -0.462 3.016; H 2.248 -3.347 2.275; H 4.427 -0.155 1.448; H -0.817 -2.658 0.285; H 0.767 -2.592 0.478; H -1.555 -0.341 2.056; H 0.062 2.355 -1.004; H 1.931 -0.455 -1.993; H 0.454 -0.313 -2.726; H -2.452 0.339 -0.637; O 1.570 -2.533 5.358; H 0.678 -2.586 5.734; H 1.518 -1.825 4.670; O -2.333 -3.202 0.729; H -2.765 -3.089 -0.159; H -2.440 -4.134 0.974; O -3.690 1.156 0.362; H -3.163 1.938 0.675; H -4.492 1.514 -0.046; O -1.986 3.100 1.193; H -2.144 3.989 0.841; H -1.168 2.775 0.730; O -3.282 -0.960 2.158; H -3.066 -1.774 1.654; H -3.568 -0.298 1.492; O -3.224 -2.368 -1.649; H -2.639 -1.581 -1.487; H -2.839 -2.813 -2.419; O 3.485 -3.399 -0.800; H 3.041 -3.217 0.062; H 2.887 -4.001 -1.269; O 2.821 2.761 0.353; H 2.939 3.588 -0.137; H 1.877 2.503 0.199; O -0.994 -0.500 -3.664; H -1.470 -0.285 -2.825; H -1.149 0.256 -4.250; O 4.757 0.762 -0.005; H 4.388 0.180 -0.704; H 4.088 1.482 0.083; O 2.213 -4.442 3.519; H 1.495 -5.084 3.410; H 1.931 -3.858 4.269; O 3.511 -0.944 -1.944; H 3.528 -1.868 -1.572; H 3.937 -1.003 -2.813"}, {"species": "[Sn(H₃SiO₄)(OH)₄(H₂O)]⁻", "spin": "singlet", "coordination_number": 6, "shape": "octahedral", "opposite_each_other": ["H₂O and OH", "O of H₃SiO₄ and OH", "OH and OH"], "bonds_to_the_centre": [{"donor": "O of H₃SiO₄", "B3LYP-D4_lengths_Å": [2.075], "ωB97M-V_bond_orders": [0.48]}, {"donor": "OH", "B3LYP-D4_lengths_Å": [2.039, 2.046, 2.068, 2.07], "ωB97M-V_bond_orders": [0.58, 0.57, 0.52, 0.52]}, {"donor": "H₂O", "B3LYP-D4_lengths_Å": [2.342], "ωB97M-V_bond_orders": [0.24]}], "ωB97M-V_charges_e": {"Sn": 1.94, "H₃SiO₄": -0.81, "H₂O": 0.16, "OH, on average": -0.57}, "the_ligands'_movable_protons_are_on": {"O": 3}, "most_positive_proton": {"on": "O", "ωB97M-V_charge_e": 0.434, "B3LYP-D4_bond_length_Å": 0.972}, "ωB97M-V_levels_eV": {"highest filled": -10.438, "lowest empty": 0.375}, "ωB97M-V_dipole_D": 7.77, "ωB97M-V_SMD_solvation_energy_kJ_per_mol": -328.4, "CCSD_T1_diagnostic": 0.0137, "B3LYP-D4_zero_point_energy_kJ_per_mol": 326.8, "symmetry_number": 1, "searched": {"relaxations by the learned potential": 220, "constitutions ranked by DFT": 18, "forms that DFT began to relax": 9}, "other_forms": [{"form": "[Sn(H₃SiO₄)(OH)₄]⁻", "spin": "singlet", "shape": "trigonal bipyramidal", "donors": {"O of H₃SiO₄": 1, "OH": 4}, "the_ligands'_movable_protons_are_on": {"O": 3}, "free_energy_above_it_with_no_outer_waters_kJ_per_mol": {"ωB97M-V": 5.3, "PBE0-D3(BJ)": 0.4, "r²SCAN-D4": 7.8, "LC-ωPBE-D3(BJ)": 1.3}}], "B3LYP-D4_harmonic_wavenumbers_cm⁻¹": "46 91 97 114 133 136 154 171 174 178 190 196 198 218 220 222 244 246 254 257 310 328 396 400 451 470 489 511 521 534 601 693 735 778 804 817 826 839 851 874 907 950 1123 1159 1567 3293 3326 3736 3791 3794 3795 3799 3812 3818", "B3LYP-D4_atoms_Å": "Sn 0.000 0.000 0.000; O 0.556 -1.678 -1.086; Si 0.983 -1.611 -2.644; O -0.277 -1.020 -3.533; O 1.416 -3.060 -3.289; O 2.333 -0.682 -2.818; O 1.466 -0.871 1.606; O -1.387 -1.097 1.015; O -0.307 1.605 1.230; O 1.754 0.868 -0.667; O -1.215 0.601 -1.565; H -0.774 -0.354 -2.988; H 0.716 -3.710 -3.447; H 2.329 0.021 -2.117; H 2.174 -0.248 1.845; H 1.019 -1.094 2.440; H -1.475 -1.971 0.607; H -1.148 1.505 1.702; H 1.698 1.835 -0.637; H -1.190 1.563 -1.683", "its_clusters_with_outer_waters": [{"hydrogen_bonds_given_to_the_outer_waters": 6, "hydrogen_bonds_taken_from_them": 9, "ωB97M-V_charge_on_them_e": -0.24, "B3LYP-D4_bonds_to_the_centre_Å": {"O of H₃SiO₄": [2.083], "OH": [2.069, 2.07, 2.071, 2.077], "H₂O": [2.202]}, "ωB97M-V_chemical_potential_less_that_with_no_outer_waters_kJ_per_mol": -12.0}], "the_first_cluster's_B3LYP-D4_atoms_Å": "Sn 0.000 0.000 0.000; O 0.446 -1.778 -0.988; Si 1.078 -1.821 -2.480; O 0.054 -1.026 -3.510; O 1.314 -3.333 -3.051; O 2.563 -1.101 -2.475; O 1.153 -0.877 1.658; O -1.722 -0.829 0.791; O -0.211 1.710 1.149; O 1.840 0.709 -0.630; O -1.019 0.630 -1.696; H -0.416 -0.300 -3.009; H 0.506 -3.921 -3.053; H 2.530 -0.324 -1.850; H 1.392 -0.183 2.330; H 0.828 -1.681 2.166; H -2.365 -0.937 0.059; H -1.099 1.742 1.559; H 1.790 1.654 -0.840; H -0.944 1.594 -1.885; O 1.575 1.346 3.125; H 1.143 1.365 3.992; H 0.881 1.649 2.478; O -2.361 -2.484 -3.773; H -2.806 -1.987 -3.050; H -1.513 -2.000 -3.869; O 2.974 -3.496 -5.349; H 3.382 -2.607 -5.266; H 2.370 -3.536 -4.579; O -2.045 -3.153 2.007; H -2.911 -3.196 2.437; H -1.974 -2.245 1.588; O -0.989 -4.710 -2.823; H -1.594 -3.998 -3.141; H -0.996 -4.624 -1.840; O 0.691 3.900 -0.071; H 0.441 4.691 0.428; H 0.333 3.127 0.451; O -2.825 1.153 2.265; H -2.738 0.943 3.206; H -2.501 0.343 1.789; O -3.230 -0.848 -1.677; H -4.060 -0.350 -1.716; H -2.502 -0.174 -1.787; O -0.560 -4.178 -0.159; H -0.198 -3.286 -0.386; H -1.205 -4.003 0.554; O 0.430 -3.008 3.049; H 0.443 -2.800 3.996; H -0.524 -3.143 2.820; O -0.721 3.336 -2.330; H -0.232 3.649 -1.527; H -1.567 3.808 -2.310; O 4.009 -0.908 -4.798; H 3.500 -0.887 -3.952; H 3.600 -0.227 -5.352"}], "run_times": ["a search by a learned potential (OrbMol-v2, with a cheap continuum), with single points by B3LYP-D4 in C-PCM water in PySCF (21 atoms): 160 s on 16 vCPUs (Intel Xeon).", "relaxation of the likeliest forms by B3LYP-D4 in C-PCM water, in PySCF, 4 runs (20 to 21 atoms): 282 to 703 s each on 8 vCPUs (AMD EPYC, Intel Xeon).", "a search by a learned potential (OrbMol-v2, with a cheap continuum), with single points and forces by B3LYP-D4 in C-PCM water in PySCF, 3 runs (20 to 21 atoms): 285 to 319 s each on 16 vCPUs (AMD EPYC, Intel Xeon).", "a search by a learned potential (OrbMol-v2, with a cheap continuum), with single points by B3LYP-D4 in C-PCM water in PySCF (3 atoms): 18 s on 8 vCPUs (AMD EPYC).", "relaxation of the likeliest forms by B3LYP-D4 in C-PCM water, in PySCF (3 atoms): 17 s on 4 vCPUs (AMD EPYC).", "vibrations by B3LYP-D4 in C-PCM water, in PySCF (3 atoms): 5 s on 4 vCPUs (AMD EPYC).", "def2-TZVPD single points in PySCF, in four functionals in SMD water, and in ωB97M-V also in C-PCM and a vacuum, 13 runs (3 to 21 atoms): 11 to 1,052 s each on 4 vCPUs (AMD EPYC, Intel Xeon).", "vibrations by B3LYP-D4 in C-PCM water, in PySCF, 4 runs (17 to 21 atoms): 271 to 856 s each on 16 vCPUs (AMD EPYC, Intel Xeon).", "a search of outer waters by a learned potential (OrbMol-v2, with a cheap continuum), 2 runs (56 to 57 atoms): 840 to 1,038 s each on 32 vCPUs (AMD EPYC, Intel Xeon).", "relaxation with outer waters by B3LYP-D4 in C-PCM water, in PySCF, 2 runs (56 to 57 atoms): 840 to 2,178 s each on 16 vCPUs (AMD EPYC, Intel Xeon).", "vibrations with outer waters by B3LYP-D4 in C-PCM water, in PySCF, 6 runs (56 to 57 atoms): 1,566 to 2,262 s each on 32 vCPUs (AMD EPYC).", "def2-TZVPD single points in PySCF, in three functionals in SMD water, 2 runs (56 to 57 atoms): 1,051 to 1,078 s each on 32 vCPUs (AMD EPYC, Intel Xeon)."]}